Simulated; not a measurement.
{"series": "Selective deposition: MoO₂(acac)₂ [bis(acetylacetonato)dioxomolybdenum], with no inhibitor, on two surfaces. The first is bare Mo(110), and the second is each member in turn", "what_changes": "the second surface", "about": "These values are gathered from the members' own records, and the series may have further members that aren't given here. A pair of members is compared in the methods that have both. The methods disagree on it if two put it in opposite orders, each by more than any stated margin, and it's otherwise too close to tell if one is within that margin. Signs are counted likewise. A percentage is null where the mean size is within the margin. Agreement between methods doesn't show that they're right.", "quantities": [{"quantity": "log₁₀ of the precursor's uptake on the first surface over that on the second, at 250 °C", "methods_and_checks": ["Plane-wave PAW DFT, on periodic slabs. Learned potentials quenched any glass and proposed the poses and paths, and r²SCAN+rVV10 refined the lowest, so it gives the structures, bond lengths and charges. The other functionals' energies are single points on those structures, with hybrids only where the slab has a gap. A lower pose or path may exist, and only a few sorts of first reaction were searched. Rates are by transition-state theory, with the precursor at 10 Pa, and some vibrations only estimated. They can't exceed the collisions, so methods that reach that limit agree whatever their barriers. The precursor's uptake is how often an empty site gains it for at least a second. Where the bound molecule stays that long, every collision is assumed to count, less any that a calculated saddle before that state turns back. Otherwise it's the collisions times the chance of its likeliest reaction that leaves its central atom there. It has a range where a product can fall back or carry that atom off, or where the whole molecule, if it ignored its neighbours, would fill most sites but leaves within a second, as the further step that uses that state up takes a second or no time. Where r²SCAN+rVV10 has a by-product leave within that second, its calculated exit is the further step, and gives no range. A method that gives a member such a range has no value for it, so the tallies leave it out, and can overstate the agreement. An H that splits off on a metal is assumed not to return. rev-vdW-DF2 and optB88-vdW are close kin, so their agreement shows little. A star marks what is bound to the surface, and ·H a molecule or ligand that has taken up a hydrogen. This method's transition states missed our check against measurements: r²SCAN+rVV10 put 18 of 19, mostly of small molecules on silicon and metals, lower against the gas than experiments do, and was off by 0.38 eV on average (76% of their mean size, or 3.7 decades in a rate at 250 °C), and rev-vdW-DF2 by 0.30 eV (59%). A second check judged r²SCAN+rVV10's mean errors by pass marks that we fixed beforehand. Its measurements are mostly of small molecules, and its desorptions mostly of weakly bound ones, near 200 K. The 55 free-energy barriers to desorption from metals were 22% off, mostly too high, which passes, but is no better than guessing one value for all (rev-vdW-DF2 was 30% off, mostly too low, and misses). Without Au and Ag r²SCAN+rVV10's error is 32%, which would miss. The 31 on bare oxides and graphite were 18% off, which passes (rev-vdW-DF2 was 29% off, and misses). The 20 prefactors of desorption were 1.5 decades off, mostly too high, which only just passes, but is no better than guessing one value for all. The 16 free-energy barriers to a first reaction on metals were 26% off, mostly too low, which misses (rev-vdW-DF2 was 26% off, mostly too low, and misses). The 14 free-energy barriers to a layer's decomposition on metals were 51% off, mostly too high, which misses, and is no better than guessing one value for all (rev-vdW-DF2 was 50% off, and misses). The worst was four times too high, in a perfect layer that left its fragments no free site, and 3 more layers gave no value. The 10 chances that a precursor reacts at a collision were 4.2 decades off, too high in 8, which misses, and is no better than guessing one value for all (rev-vdW-DF2 was 4.0 decades off, too high in 8, and misses). About half of those references are our estimates from the dose that saturates a face, whereas the calculation is for its best site. The 12 chances that H₂ or CH₄ reacts at a collision with a metal were 1.6 decades off, too high in 12, which passes (rev-vdW-DF2 was 1.0 decades off, too high in 10, and passes). The 43 full layers' densities were 27% off, which misses. On metals the outcome was right for 42 of 43 molecules that react on heating, and 18 of 27 that leave whole, which misses. Another 5 of its slowest cases hadn't ended. No rate was checked for a precursor of Mo, Ru or Hf, on a native oxide, or for any precursor on a layer. Such calculations failed our test of whether they predict a measured selectivity. A kinetic rule, which we fixed beforehand, turned their energies into a call of growth on one surface, on the other, or with no selectivity. It was right for 22 of 50 published cases (44%), where always saying “no selectivity” is right for 25. Of the 25 selective cases it got 6 and had 3 backwards, and it called 9 of the other 25 selective. Where all the functionals agreed it was right for 19 of 38. On 24 further cases it got 11, as does that same guess. This tests the slabs, the energies and that rule together, and says nothing of any one energy's accuracy. The simpler comparisons of rates that are given here weren't tested themselves, and neither they nor the methods' agreement should be read as a forecast of whether or where a film grows. Each surface is one small, ideal patch, which is taken to stay as it is. A rate is that of the most reactive site that was found, however scarce, so a face with few such sites can seem as reactive as one with many. Steps, grain boundaries, dirt, later reactions, the precursor's decomposition in the gas and the growth of nuclei are left out, so a ratio of first steps' rates isn't a film's selectivity."], "members": [{"member": "AlN(0001), with NH₂ on three in four of the top Al atoms and NH₃ on the rest", "note": "By r²SCAN+rVV10, on Mo(110) the precursor binds by 6.3 eV and stays, and is assumed to be taken up at every collision, which is an upper limit, as any barrier on its way in is left out. On Mo(110) its bound state already has a bond far longer than in the gas, and so is partly reacted. On AlN the precursor is taken up by reacting (N–H* + MoO₂(acac)₂ → N–MoO(OH)(acac)₂*), at about 10^-8 s⁻¹, or at about 10^-6 s⁻¹ if that product, which can fall back, is used up at once. On AlN part of that reaction's way has no calculated top, so the rate may be too high. Its calculated uptake is at least tenfold faster on Mo(110) by all 3 methods. Its binding on Mo(110) has these doubts. The bound molecule has a bond far longer than in the gas (Mo–O, by 22%), so it's only loosely called whole. One of its paths starts from a minimum at about -6.7 eV in r²SCAN+rVV10, which lies below the bound molecule but wasn't counted as whole. A molecule that settles there is held more firmly, and may face higher barriers, than is given. Its binding on AlN has these doubts. The bound molecule comes within 2.6 Å of its periodic image, so its energy includes that contact. D3's coefficients for Mo switch near these structures, by a step of about 0.14 eV for each such atom, so HSE06-D3(BJ)'s values are less sure. Its reaction on AlN has these doubts. On its path the molecule comes near its periodic image, so the values include that contact. Its reaction energy is that of a lower form of the product, to which no way was calculated."}, {"member": "amorphous Al₂O₃ with 7.2 OH per nm²", "note": "By r²SCAN+rVV10, on Mo(110) the precursor binds by 6.3 eV and stays, and is assumed to be taken up at every collision, which is an upper limit, as any barrier on its way in is left out. On Mo(110) its bound state already has a bond far longer than in the gas, and so is partly reacted. On Al₂O₃ the precursor is taken up by reacting (O–H* + MoO₂(acac)₂ → O–MoO₂(acac)* + Hacac), at very roughly 10^4 s⁻¹. On Al₂O₃ that uptake is an empty site's, but most sites hold the whole molecule, and so react at about 10^1 s⁻¹. On Al₂O₃ the top is approximate, so the rate is rough. On Al₂O₃ part of that reaction's way has no calculated top, so the rate may be too high. Its calculated uptake is within tenfold on the two by r²SCAN+rVV10 and optB88-vdW, but left undecided between the two by rev-vdW-DF2. It's over 1 s⁻¹ on both by all 3 methods. Its binding on Mo(110) has these doubts. The bound molecule has a bond far longer than in the gas (Mo–O, by 22%), so it's only loosely called whole. One of its paths starts from a minimum at about -6.7 eV in r²SCAN+rVV10, which lies below the bound molecule but wasn't counted as whole. A molecule that settles there is held more firmly, and may face higher barriers, than is given. Its binding on Al₂O₃ has these doubts. One of the face's protons moved to, or well towards, another atom under the bound molecule. The binding includes that, and no barrier to it was searched for. D3's coefficients for Mo switch near these structures, by a step of about 0.12 eV for each such atom, so HSE06-D3(BJ)'s values are less sure. Its reaction on Al₂O₃ has these doubts. Its top is the highest structure on the lowest way through all that DFT's search calculated, and may be no true saddle. ", "r²SCAN+rVV10": 0.4, "optB88-vdW": 0.0}, {"member": "amorphous HfO₂ with 6.7 OH per nm²", "note": "By r²SCAN+rVV10, on Mo(110) the precursor binds by 6.3 eV and stays, and is assumed to be taken up at every collision, which is an upper limit, as any barrier on its way in is left out. On Mo(110) its bound state already has a bond far longer than in the gas, and so is partly reacted. On HfO₂ the precursor is taken up by reacting (O–H* + MoO₂(acac)₂ → O–MoO₂(acac)* + Hacac), at about 10^4 s⁻¹. On HfO₂ part of that reaction's way has no calculated top, so the rate may be too high. Its calculated uptake is within tenfold on the two by all 3 methods. It's over 1 s⁻¹ on both by all 3 methods. Its binding on Mo(110) has these doubts. The bound molecule has a bond far longer than in the gas (Mo–O, by 22%), so it's only loosely called whole. One of its paths starts from a minimum at about -6.7 eV in r²SCAN+rVV10, which lies below the bound molecule but wasn't counted as whole. A molecule that settles there is held more firmly, and may face higher barriers, than is given. Its binding on HfO₂ has these doubts. D3's coefficients for Mo switch near these structures, by a step of about 0.11 eV for each such atom, so HSE06-D3(BJ)'s values are less sure. Its reaction on HfO₂ has these doubts. ", "r²SCAN+rVV10": 0.0, "rev-vdW-DF2": 0.0, "optB88-vdW": 0.0}, {"member": "amorphous Si₃N₄ with 4.3 NH₂ and 4.3 NH per nm²", "note": "By r²SCAN+rVV10, on Mo(110) the precursor binds by 6.3 eV and stays, and is assumed to be taken up at every collision, which is an upper limit, as any barrier on its way in is left out. On Mo(110) its bound state already has a bond far longer than in the gas, and so is partly reacted. On Si₃N₄ the precursor is taken up by reacting (N–H* + MoO₂(acac)₂ → N–MoO₂(acac)* + Hacac), at about 10^2 s⁻¹. On Si₃N₄ that reaction may have an easier way than the one that is given, so the rate may be too low. Its calculated uptake is at least tenfold faster on Mo(110) by r²SCAN+rVV10 and rev-vdW-DF2, but within tenfold on the two by optB88-vdW. It's over 1 s⁻¹ on both by all 3 methods. Its binding on Mo(110) has these doubts. The bound molecule has a bond far longer than in the gas (Mo–O, by 22%), so it's only loosely called whole. One of its paths starts from a minimum at about -6.7 eV in r²SCAN+rVV10, which lies below the bound molecule but wasn't counted as whole. A molecule that settles there is held more firmly, and may face higher barriers, than is given. Its binding on Si₃N₄ has these doubts. D3's coefficients for Mo switch near these structures, by a step of about 0.13 eV for each such atom, so HSE06-D3(BJ)'s values are less sure. Its reaction on Si₃N₄ has these doubts. Another proposed path, which might be lower, came to nothing in DFT.", "r²SCAN+rVV10": 2.2, "rev-vdW-DF2": 3.8, "optB88-vdW": 0.8}, {"member": "amorphous TiO₂ with 4.1 OH per nm²", "note": "By r²SCAN+rVV10, on Mo(110) the precursor binds by 6.3 eV and stays, and is assumed to be taken up at every collision, which is an upper limit, as any barrier on its way in is left out. On Mo(110) its bound state already has a bond far longer than in the gas, and so is partly reacted. On TiO₂ the precursor is taken up by reacting (O–H* + MoO₂(acac)₂ → O–MoO₂(acac)* + Hacac), at about 10^4 s⁻¹. Its calculated uptake is within tenfold on the two by r²SCAN+rVV10 and optB88-vdW, but at least tenfold faster on Mo(110) by rev-vdW-DF2. It's over 1 s⁻¹ on both by all 3 methods. Its binding on Mo(110) has these doubts. The bound molecule has a bond far longer than in the gas (Mo–O, by 22%), so it's only loosely called whole. One of its paths starts from a minimum at about -6.7 eV in r²SCAN+rVV10, which lies below the bound molecule but wasn't counted as whole. A molecule that settles there is held more firmly, and may face higher barriers, than is given. Its binding on TiO₂ has these doubts. The lowest pose, at -1.94 eV in r²SCAN+rVV10, has one of the molecule's own bonds open. It isn't taken as the bound molecule, as a reaction's path opens such a bond on its way. That can be easy, and a molecule that settles in that pose is held more firmly, and may face higher barriers, than is given. D3's coefficients for Mo switch near these structures, by a step of about 0.13 eV for each such atom, so HSE06-D3(BJ)'s values are less sure. Its reaction on TiO₂ has these doubts. Another proposed path, which might be lower, came to nothing in DFT. Its saddle is very loose, or another motion's.", "r²SCAN+rVV10": 0.2, "rev-vdW-DF2": 1.9, "optB88-vdW": 0.0}, {"member": "hydroxylated monoclinic ZrO₂(-111), with 4.5 bridging OH per nm²", "note": "By r²SCAN+rVV10, on Mo(110) the precursor binds by 6.3 eV and stays, and is assumed to be taken up at every collision, which is an upper limit, as any barrier on its way in is left out. On Mo(110) its bound state already has a bond far longer than in the gas, and so is partly reacted. On ZrO₂ the precursor is taken up by reacting (O–H* + MoO₂(acac)₂ → O–MoO₂(acac)* + Hacac), at about 10^4 s⁻¹. Its calculated uptake is within tenfold on the two by all 3 methods. It's over 1 s⁻¹ on both by all 3 methods. Its binding on Mo(110) has these doubts. The bound molecule has a bond far longer than in the gas (Mo–O, by 22%), so it's only loosely called whole. One of its paths starts from a minimum at about -6.7 eV in r²SCAN+rVV10, which lies below the bound molecule but wasn't counted as whole. A molecule that settles there is held more firmly, and may face higher barriers, than is given. Its binding on ZrO₂ has these doubts. The face has rearranged under the bound molecule, in that 1 of its Zr–O bonds parted. The binding includes that, and no barrier to it was searched for. D3's coefficients for Mo switch near these structures, by a step of about 0.12 eV for each such atom, so HSE06-D3(BJ)'s values are less sure.", "r²SCAN+rVV10": 0.0, "rev-vdW-DF2": 0.1, "optB88-vdW": 0.0}, {"member": "β-Si₃N₄(0001) with 6.0 OH and 6.0 NH per nm²", "note": "By r²SCAN+rVV10, on Mo(110) the precursor binds by 6.3 eV and stays, and is assumed to be taken up at every collision, which is an upper limit, as any barrier on its way in is left out. On Mo(110) its bound state already has a bond far longer than in the gas, and so is partly reacted. On hydroxylated Si₃N₄ the precursor is taken up by reacting (O–H* + MoO₂(acac)₂ → O–MoO₂(acac)* + Hacac), at about 10^3 s⁻¹. Its calculated uptake is at least tenfold faster on Mo(110) by r²SCAN+rVV10 and rev-vdW-DF2, but within tenfold on the two by optB88-vdW. It's over 1 s⁻¹ on both by all 3 methods. Its binding on Mo(110) has these doubts. The bound molecule has a bond far longer than in the gas (Mo–O, by 22%), so it's only loosely called whole. One of its paths starts from a minimum at about -6.7 eV in r²SCAN+rVV10, which lies below the bound molecule but wasn't counted as whole. A molecule that settles there is held more firmly, and may face higher barriers, than is given. Its binding on hydroxylated Si₃N₄ has these doubts. D3's coefficients for Mo switch near these structures, by a step of about 0.10 eV for each such atom, so HSE06-D3(BJ)'s values are less sure.", "r²SCAN+rVV10": 1.1, "rev-vdW-DF2": 3.0, "optB88-vdW": 0.0}]}, {"quantity": "the precursor's binding energy on the first clean surface less that on the second, in eV, which is negative where the first binds it more strongly", "methods_and_checks": ["Plane-wave PAW DFT, on periodic slabs. Learned potentials quenched any glass and proposed the poses and paths, and r²SCAN+rVV10 refined the lowest, so it gives the structures, bond lengths and charges. The other functionals' energies are single points on those structures, with hybrids only where the slab has a gap. A lower pose or path may exist, and only a few sorts of first reaction were searched. This method's transition states missed our check against measurements: r²SCAN+rVV10 put 18 of 19, mostly of small molecules on silicon and metals, lower against the gas than experiments do, and was off by 0.38 eV on average (76% of their mean size, or 3.7 decades in a rate at 250 °C), and rev-vdW-DF2 by 0.30 eV (59%). A second check judged r²SCAN+rVV10's mean errors by pass marks that we fixed beforehand. Its measurements are mostly of small molecules, and its desorptions mostly of weakly bound ones, near 200 K. The 55 free-energy barriers to desorption from metals were 22% off, mostly too high, which passes, but is no better than guessing one value for all (rev-vdW-DF2 was 30% off, mostly too low, and misses). Without Au and Ag r²SCAN+rVV10's error is 32%, which would miss. The 31 on bare oxides and graphite were 18% off, which passes (rev-vdW-DF2 was 29% off, and misses). The 20 prefactors of desorption were 1.5 decades off, mostly too high, which only just passes, but is no better than guessing one value for all. The 16 free-energy barriers to a first reaction on metals were 26% off, mostly too low, which misses (rev-vdW-DF2 was 26% off, mostly too low, and misses). The 14 free-energy barriers to a layer's decomposition on metals were 51% off, mostly too high, which misses, and is no better than guessing one value for all (rev-vdW-DF2 was 50% off, and misses). The worst was four times too high, in a perfect layer that left its fragments no free site, and 3 more layers gave no value. The 10 chances that a precursor reacts at a collision were 4.2 decades off, too high in 8, which misses, and is no better than guessing one value for all (rev-vdW-DF2 was 4.0 decades off, too high in 8, and misses). About half of those references are our estimates from the dose that saturates a face, whereas the calculation is for its best site. The 12 chances that H₂ or CH₄ reacts at a collision with a metal were 1.6 decades off, too high in 12, which passes (rev-vdW-DF2 was 1.0 decades off, too high in 10, and passes). The 43 full layers' densities were 27% off, which misses. On metals the outcome was right for 42 of 43 molecules that react on heating, and 18 of 27 that leave whole, which misses. Another 5 of its slowest cases hadn't ended. No rate was checked for a precursor of Mo, Ru or Hf, on a native oxide, or for any precursor on a layer. These are calculated steps on ideal slabs, and no forecast of whether or where a film grows, even where the methods agree. A rule that we built on such steps called 22 of 50 published cases of selective deposition rightly (44%), where always saying “no selectivity” gets 25."], "members": [{"member": "AlN(0001), with NH₂ on three in four of the top Al atoms and NH₃ on the rest", "note": "Its binding on Mo(110) has these doubts. The bound molecule has a bond far longer than in the gas (Mo–O, by 22%), so it's only loosely called whole. One of its paths starts from a minimum at about -6.7 eV in r²SCAN+rVV10, which lies below the bound molecule but wasn't counted as whole. A molecule that settles there is held more firmly, and may face higher barriers, than is given. Its binding on AlN has these doubts. The bound molecule comes within 2.6 Å of its periodic image, so its energy includes that contact. D3's coefficients for Mo switch near these structures, by a step of about 0.14 eV for each such atom, so HSE06-D3(BJ)'s values are less sure.", "r²SCAN+rVV10": -5.28, "rev-vdW-DF2": -4.84, "optB88-vdW": -4.47}, {"member": "amorphous Al₂O₃ with 7.2 OH per nm²", "note": "Its binding on Mo(110) has these doubts. The bound molecule has a bond far longer than in the gas (Mo–O, by 22%), so it's only loosely called whole. One of its paths starts from a minimum at about -6.7 eV in r²SCAN+rVV10, which lies below the bound molecule but wasn't counted as whole. A molecule that settles there is held more firmly, and may face higher barriers, than is given. Its binding on Al₂O₃ has these doubts. One of the face's protons moved to, or well towards, another atom under the bound molecule. The binding includes that, and no barrier to it was searched for. D3's coefficients for Mo switch near these structures, by a step of about 0.12 eV for each such atom, so HSE06-D3(BJ)'s values are less sure.", "r²SCAN+rVV10": -4.2, "rev-vdW-DF2": -3.86, "optB88-vdW": -3.42}, {"member": "amorphous HfO₂ with 6.7 OH per nm²", "note": "Its binding on Mo(110) has these doubts. The bound molecule has a bond far longer than in the gas (Mo–O, by 22%), so it's only loosely called whole. One of its paths starts from a minimum at about -6.7 eV in r²SCAN+rVV10, which lies below the bound molecule but wasn't counted as whole. A molecule that settles there is held more firmly, and may face higher barriers, than is given. Its binding on HfO₂ has these doubts. D3's coefficients for Mo switch near these structures, by a step of about 0.11 eV for each such atom, so HSE06-D3(BJ)'s values are less sure.", "r²SCAN+rVV10": -4.18, "rev-vdW-DF2": -4.02, "optB88-vdW": -3.53}, {"member": "amorphous Si₃N₄ with 4.3 NH₂ and 4.3 NH per nm²", "note": "Its binding on Mo(110) has these doubts. The bound molecule has a bond far longer than in the gas (Mo–O, by 22%), so it's only loosely called whole. One of its paths starts from a minimum at about -6.7 eV in r²SCAN+rVV10, which lies below the bound molecule but wasn't counted as whole. A molecule that settles there is held more firmly, and may face higher barriers, than is given. Its binding on Si₃N₄ has these doubts. D3's coefficients for Mo switch near these structures, by a step of about 0.13 eV for each such atom, so HSE06-D3(BJ)'s values are less sure.", "r²SCAN+rVV10": -5.1, "rev-vdW-DF2": -4.72, "optB88-vdW": -4.32}, {"member": "amorphous TiO₂ with 4.1 OH per nm²", "note": "Its binding on Mo(110) has these doubts. The bound molecule has a bond far longer than in the gas (Mo–O, by 22%), so it's only loosely called whole. One of its paths starts from a minimum at about -6.7 eV in r²SCAN+rVV10, which lies below the bound molecule but wasn't counted as whole. A molecule that settles there is held more firmly, and may face higher barriers, than is given. Its binding on TiO₂ has these doubts. The lowest pose, at -1.94 eV in r²SCAN+rVV10, has one of the molecule's own bonds open. It isn't taken as the bound molecule, as a reaction's path opens such a bond on its way. That can be easy, and a molecule that settles in that pose is held more firmly, and may face higher barriers, than is given. D3's coefficients for Mo switch near these structures, by a step of about 0.13 eV for each such atom, so HSE06-D3(BJ)'s values are less sure.", "r²SCAN+rVV10": -4.52, "rev-vdW-DF2": -4.22, "optB88-vdW": -3.81}, {"member": "hydroxylated monoclinic ZrO₂(-111), with 4.5 bridging OH per nm²", "note": "Its binding on Mo(110) has these doubts. The bound molecule has a bond far longer than in the gas (Mo–O, by 22%), so it's only loosely called whole. One of its paths starts from a minimum at about -6.7 eV in r²SCAN+rVV10, which lies below the bound molecule but wasn't counted as whole. A molecule that settles there is held more firmly, and may face higher barriers, than is given. Its binding on ZrO₂ has these doubts. The face has rearranged under the bound molecule, in that 1 of its Zr–O bonds parted. The binding includes that, and no barrier to it was searched for. D3's coefficients for Mo switch near these structures, by a step of about 0.12 eV for each such atom, so HSE06-D3(BJ)'s values are less sure.", "r²SCAN+rVV10": -4.12, "rev-vdW-DF2": -4.05, "optB88-vdW": -3.67}, {"member": "β-Si₃N₄(0001) with 6.0 OH and 6.0 NH per nm²", "note": "Its binding on Mo(110) has these doubts. The bound molecule has a bond far longer than in the gas (Mo–O, by 22%), so it's only loosely called whole. One of its paths starts from a minimum at about -6.7 eV in r²SCAN+rVV10, which lies below the bound molecule but wasn't counted as whole. A molecule that settles there is held more firmly, and may face higher barriers, than is given. Its binding on hydroxylated Si₃N₄ has these doubts. D3's coefficients for Mo switch near these structures, by a step of about 0.10 eV for each such atom, so HSE06-D3(BJ)'s values are less sure.", "r²SCAN+rVV10": -4.92, "rev-vdW-DF2": -4.52, "optB88-vdW": -4.14}]}]}